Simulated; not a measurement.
{"series": "Impurities in place of the oxide's cation in the middle of the oxide, in a stack of amorphous HfO₂ between Ti₃AlC(001) electrodes, by the element", "what_changes": "the element", "about": "These values are gathered from the members' own records, and the series may have further members that aren't given here. A pair of members is compared in the methods that have both. The methods disagree on it if two put it in opposite orders, each by more than any stated margin, and it's otherwise too close to tell if one is within that margin. Signs are counted likewise. A percentage is null where the mean size is within the margin. Agreement between methods doesn't show that they're right.", "quantities": [{"quantity": "the formation energy at the electrode's Fermi level, with atoms from their elements, in eV", "methods_and_checks": ["Plane-wave PAW DFT, with waves that fade out about a cutoff of 510 eV and end at 561, a shifted 2×2×1 k-mesh and 0.2 eV of Gaussian smearing, extrapolated to none. The meta-GGA r²SCAN relaxed all the atoms, and so did the screened hybrid HSE06 for a defect that was put over 3.5 Å into the oxide. The other values, with the meta-GGA LAK's and the GGA PBEsol's, are single points on r²SCAN's structures. Each functional's last run had a search for lower electronic states, and a free spin unless a note says otherwise. A hybrid gives the oxide the widest gap of these, and is the least suited to the metal. Against 10 measured barriers for electrons, in stacks with stoichiometric interfaces, HSE06 was 1.34 eV off on average (42% of their size), mostly too low. That failed our check, as it did no better between like cases than predicting no change. Against 8 measured barriers for electrons, in stacks with oxidised interfaces, HSE06 was 0.80 eV off on average (25% of their size), mostly too low. That failed our check, as it did no better between like cases than predicting no change. A defect's shift of the barrier had the measured sign in 9 of 9 cases in HSE06, as a median over sites, though 7 of those medians were under 0.1 eV. No formation energy or size of a shift was checked. The cell is neutral, so any charge on the defect comes from the electrodes, whose Fermi level sets it. Every value is for this cell's 7.2 × 10¹³ defects per cm², with no correction to a lone defect. Inside the oxide that density favours smaller charges, lowers a positive defect's levels and raises a negative one's. No value has vibrations or temperature. The site lies 9.2 Å from the electrode's outer plane at interface 1, in the amorphous HfO₂, where Hf141 had seven O."], "members": [{"member": "Al", "note": "Its charge state is −1 in HSE06, LAK and r²SCAN. In r²SCAN the oxide's inner atoms hold a little charge at the Fermi level, in the tails of the electrode's states or in states of their own. With a free spin HSE06 makes a false magnet of this electrode (0.10 μB on its average atom), so its values here have no spin. In LAK the spins of far atoms differ from the clean stack's, which adds noise to that energy.", "HSE06": 0.83, "LAK": 0.49, "r²SCAN": 0.77}, {"member": "La", "note": "Its charge state is −1 in LAK. In HSE06 and r²SCAN the bonding also changed over 5 Å from the defect (Hf111–O164, Hf150–O213 and O159–Hf228), which is particular to this model, and the bands' shifts include that dipole. Atoms there moved by up to 0.8 Å, so in another cell the energy could differ by half an eV or more. In r²SCAN the oxide's inner atoms hold a little charge at the Fermi level, in the tails of the electrode's states or in states of their own. With a free spin HSE06 makes a false magnet of this electrode (0.10 μB on its average atom), so its values here have no spin. In LAK and r²SCAN the spins of far atoms differ from the clean stack's, which adds noise to that energy.", "HSE06": 1.12, "LAK": 1.11, "r²SCAN": 1.0}], "agreement": {"margin": 0.05, "all methods": {"on_each_member's_sign": {"agree": 2, "disagree": 0}, "on_each_pair's_order": {"agree": 1, "disagree": 0}}, "LAK against HSE06": {"on_each_member's_sign": {"agree": 2, "disagree": 0}, "on_each_pair's_order": {"agree": 1, "disagree": 0}, "mean_difference": -0.175, "mean_absolute_difference_as_percent_of_the_mean_size": 17.9, "mean_absolute_difference_in_changes_between_members_as_percent_of_their_mean_size": 113.8}, "r²SCAN against HSE06": {"on_each_member's_sign": {"agree": 2, "disagree": 0}, "on_each_pair's_order": {"agree": 1, "disagree": 0}, "mean_difference": -0.09, "mean_absolute_difference_as_percent_of_the_mean_size": 9.2, "mean_absolute_difference_in_changes_between_members_as_percent_of_their_mean_size": 20.7}}}]}